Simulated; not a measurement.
{"formula": "SrSO4", "space_group": "Pnma", "property": "relaxed structure and ground state", "method": {"name": "PBEsol", "program": "dft", "in_general": "The crystal is relaxed with density functional theory in a plane-wave PAW code, using PBEsol, a GGA functional, with spin. DFT starts from a learned potential's guess (PET-MAD or PET-OMat) where that lies near the starting structure, and from the starting structure too where the guess goes far. A few collinear magnetic orders are tried wherever a moment survives, and the relaxation keeps the starting symmetry unless such an order lowers it. All this is at 0 K, for perfectly ordered crystals, without zero-point energy, spin–orbit coupling, a Hubbard U or long-range dispersion forces."}, "structure": {"cell": {"a": 8.327, "b": 5.339, "c": 6.858}, "sites": [["Sr", "4c", 0.1841, 0.25, 0.1571], ["S", "4c", 0.0625, 0.25, 0.6838], ["O", "4c", 0.1958, 0.25, 0.5402], ["O", "4c", 0.4035, 0.25, 0.9099], ["O", "8d", 0.0781, 0.0231, 0.8112]], "relaxed_in": "PBEsol", "starting_structure": "a measured one from the Crystallography Open Database", "before_relaxation": {"space_group": "Pnma", "cell": {"a": 8.355, "b": 5.346, "c": 6.867}, "sites": [["Sr", "4c", 0.1839, 0.25, 0.1582], ["S", "4c", 0.062, 0.25, 0.685], ["O", "4c", 0.1929, 0.25, 0.5418], ["O", "4c", 0.4048, 0.25, 0.9077], ["O", "8d", 0.0778, 0.0256, 0.8107]]}}, "values": {"volume_Å3_per_atom": 12.71, "density_g_per_cm3": 4.0, "formation_energy_eV_per_atom": -2.325, "band_gap_eV": 6.08, "least_direct_gap_eV": 6.15, "magnetic_order": "none"}, "measured": ["Measured at an unlisted temperature: a = 8.355 Å, b = 5.346 Å and c = 6.867 Å (Jacobsen et al., The Canadian Mineralogist 36, 1053, 1998; COD 9004483). The relaxed volume is 0.6% smaller. In the measured cell, the relaxed fractional coordinates put every atom within 0.03 Å of its measured place."], "notes_on_the_results": {"notes": ["Relaxed SrSO₄: space group Pnma, 24 atoms in the primitive cell, 12.71 Å³ per atom, 4.00 g/cm³", "Neighbours: Sr has 10 O at 2.49 to 2.96 Å [2 more O at 3.27 Å]. S has 4 O (1 at 1.47, 1 at 1.48 and 2 at 1.50 Å). O1 has 1 S at 1.48 Å and 3 Sr (1 at 2.63 and 2 at 2.96 Å). O2 has 1 S at 1.47 Å and 1 Sr at 2.49 Å. O3 has 1 S at 1.50 Å and 3 Sr (1 at 2.63, 1 at 2.68 and 1 at 2.81 Å).", "Formation energy: −2.325 eV per atom, from fcc Sr (space group Fm-3m), orthorhombic S₈ (space group Fddd) and O₂ molecules.", "Magnetism: no moments survive from a start with parallel spins.", "Band gap (PBEsol): 6.08 eV, indirect, from a point near k = (0, 0, 0.3) to Γ. At their nearest, the two edges' k-points lie 0.27 Å⁻¹ apart. The least direct gap is 6.15 eV, at Γ. Here k is in the reciprocal axes of the conventional cell."]}, "run_times": {"this_calculation": ["PBEsol single point, 2 runs (24 atoms): 9 s (120 k-points) and 13 s (36 k-points, spin-polarised) on 4 vCPUs (Intel Xeon).", "PBEsol relaxation (24 atoms, 36 k-points, 8 steps): 37 s on 4 vCPUs (Intel Xeon).", "PBEsol single point with band energies (24 atoms, 36 k-points, bands at 73 k-points): 10 s on 16 vCPUs (Intel Xeon).", "PBEsol single point with band energies (24 atoms, 36 k-points, bands at 21 k-points): 11 s on 4 vCPUs (Intel Xeon).", "Together these used 7.3 vCPU-minutes."]}}